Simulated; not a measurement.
{"formula": "FrSc(SeO4)2", "space_group": "P-3", "property": "point defect", "of": {"defect": "Mg on Sc's site"}, "method": {"name": "HSE06 supercell at one k-point, with the atoms held where r²SCAN left them after a search in PBEsol, and corrected for its size", "program": "VASP 6.6.1, with our DFT code for the band gap and the permittivities, and pydefect 0.10.1 for the correction", "known_error": "Only two deep acceptors' levels were checked, which were 0.06 and 0.13 eV deeper than measured; it binds localised holes less deeply than our study in r²SCAN, by up to 2 eV in the widest gaps."}, "notes": ["Charges from +3 to −1 were calculated, in a supercell of 48 atoms whose images lie 10.5 Å apart. There, at one mean-value k-point, away from Γ, VASP relaxed 17 defect structures with PBEsol, and then, with r²SCAN, the best at each charge that the defect held. A relaxation stops, often at its first step in the second functional, once it is predicted to gain under 4 meV more in the first or 8 meV in the second, and that gain is counted. One that runs out of steps may have up to 50 meV left. The size correction (after Kumagai and Oba) uses a static permittivity of 7.2 to 7.3 by axis.", "This Mg has no valence electron left to give once the defect's charge is −1, so at +1 the further holes are on the host's atoms. Only the nearest neighbours are listed, so longer bonds may be left out.", "The remaining notes are on the crystal's structure and ground state.", "Nearly all the compounds of Fr from which the hull is built are copies of like elements' compounds, so a missing competing phase is likelier than usual.", "The gap in r²SCAN is typically 20 to 30% too narrow, by our tests."], "caution": "Some of these results are doubtful; see the notes after them.", "values": {"host_band_gap_eV": 6.21, "stable_charges": [1, 0, -1], "further_charges_may_be_stable": true, "transition_levels": [{"charges": "+1/0", "above_valence_band_eV": 0.55, "below_conduction_band_eV": 5.67}, {"charges": "0/-1", "above_valence_band_eV": 0.99, "below_conduction_band_eV": 5.22}]}, "structure": {"cell": {"a": 5.263, "c": 9.144}, "sites": [["Fr", "1a", 0, 0, 0], ["Sc", "1b", 0, 0, 0.5], ["Se", "2d", "1/3", "2/3", 0.304], ["O", "2d", "1/3", "2/3", 0.1271], ["O", "6g", 0.0678, 0.3486, 0.3646]], "relaxed_in": "r²SCAN", "starting_structure": "a guess, made by putting other elements into another crystal's structure, with its cell estimated from like compounds, by learned potentials and a fit to DFT's volumes"}, "ground_state": {"method": "r²SCAN", "program": "our DFT code", "energy_above_hull_meV_per_atom": 0, "magnetic_order": "none"}, "notes_on_the_results": {"notes": ["VASP then ran HSE06 on three of the defect's structures and on the perfect cell, with the atoms held. Those are the states that were stable in r²SCAN or might become so, and the hybrid hasn't tested any other charge. The valence-band top is the perfect cell's highest level, moved by r²SCAN's step from its k-point to the true top, and the gap of 6.2 eV is HSE06's by our DFT code. These values leave out spin–orbit coupling, which narrows the ground state's gap by 0.04 eV.", "As the Fermi level rises through the gap, the defect's charge goes from +1 to 0, then −1. (+1/0) lies 0.55 eV above the valence-band top and 5.67 eV below the conduction-band bottom. (0/−1) lies 0.99 eV above the valence-band top and 5.22 eV below the conduction-band bottom.", "Counting from the valence-band top, the study from r²SCAN's energies, in the same gap, has (0/−1) at 2.02 eV. That study's energy at a charge of 0 isn't plain r²SCAN's, whose self-interaction tends to spread a carrier. The trapped hole's energy is taken from its orbital, as calculated in the same structure without that carrier.", "At a charge of −1, it has 6 O at 2.08 Å, where Sc had 6 O at 2.09 Å. At a charge of 0, with one unpaired electron and 90% of the atoms' spin on two O, it has 6 O at 2.02 to 2.29 Å, where Sc had 6 O at 2.09 Å. At a charge of +1, it has 6 O at 1.96 to 2.34 Å, where Sc had 6 O at 2.09 Å, and lies 0.5 Å off the site, and 2 O atoms have moved 1.1 to 1.4 Å off their sites, and two O have formed a bond of 1.46 Å.", "At a charge of +1, HSE06 leaves a force of 0.9 eV/Å, net of any in the perfect cell, on an atom, so that state might gain up to some tenths of an eV by relaxing. With self-interaction taken out, the study in r²SCAN traps a hole 2.02 eV from the valence-band top, at a charge of 0. Methods can differ by half an eV or more on such a carrier, even on one structure.", "No starting structure put a second hole into the first one's distortion, so a state with two may lie lower than any here, which would deepen its level or add one.", "In the study in r²SCAN, the last hole at a charge of +1 is bound hardly more deeply, if at all, than one that traps itself in the perfect crystal, which gains 1.12 eV with its self-interaction avoided. So it may belong or pass to the host, and that charge may not be stable. HSE06 often makes so wide a gap too narrow, by a few tenths of an eV or, in the widest, by over 2 eV, so levels may lie further from one edge or both than is given, and one just inside the true gap may be missed."]}, "run_times": {"this_property": ["Our DFT code, r²SCAN single point (12 atoms, 48 k-points): 10 s on 4 vCPUs (Intel Xeon).", "Our DFT code, HSE06 single point (12 atoms, 32 k-points): 19 s on 16 vCPUs (AMD EPYC).", "Our DFT code, r²SCAN single point with band energies (12 atoms, 144 k-points, bands at 4 k-points): 18 s on 4 vCPUs (Intel Xeon).", "Our DFT code, r²SCAN DFPT Γ-point phonons, permittivity and Born charges with their ground state (12 atoms, 48 k-points, 4×4×4 k-mesh for the field's response in a reduced basis, 128-point k-mesh for the sum of the electric susceptibility): 4.0 min on 16 vCPUs (Intel Xeon).", "pydefect, finite-size charge corrections, 26 runs: 1 to 4 s each on 4 vCPUs, summing to 52 s.", "Its runs, timed or not, include those on the perfect crystal, and the semilocal search for the defect's structures."]}}